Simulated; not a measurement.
{"formula": "CaSiP2", "space_group": "P4_12_12", "property": "relaxed structure and formation energy", "method": {"name": "r²SCAN", "program": "dft", "known_error": "On compounds other than oxides and halides in our tests, it missed measured formation enthalpies by 0.06 eV per atom and volumes by 1.6% on average. Its competing phases and elements may have used any of our builds. Put on one zero, their energies agreed within 0.13 meV per atom in nine of ten, but about one magnetic run in fifty ended in another state."}, "notes": ["A learned potential took the relaxation's first steps, and DFT finished it. No distortion of lower symmetry was looked for, except any that an order of spins or orbitals brings, so the crystal may be unstable against one.", "The hull is built from a list of measured and predicted phases of these elements, in the same method. Most of those were relaxed by a learned potential and then loosely by DFT, which in a few left the potential's cell as it was.", "A label such as Ca1 counts that element's sites, in the structure's order.", "The formation energy is relative to fcc Ca, diamond Si and black P (measured enthalpies usually start from red P or else from white P, which lies higher).", "The gap in r²SCAN is typically 20 to 30% too narrow, by our tests."], "structure": {"cell": {"a": 7.185, "c": 26.24}, "sites": [["Ca", "8b", 0.1229, 0.1544, 0.0689], ["Ca", "8b", 0.1286, 0.3444, 0.6858], ["Si", "8b", 0.1148, 0.627, 0.7943], ["Si", "8b", 0.1157, 0.124, 0.8], ["P", "4a", 0.3653, 0.3653, 0], ["P", "4a", 0.8831, 0.8831, 0], ["P", "8b", 0.0668, 0.8688, 0.8482], ["P", "8b", 0.072, 0.3821, 0.8474], ["P", "8b", 0.1132, 0.6324, 0.4917]], "relaxed_in": "r²SCAN", "before_relaxation": {"source": "a calculated one from the Materials Project", "space_group": "P4_12_12", "cell": {"a": 7.205, "c": 26.32}, "sites": [["Ca", "8b", 0.1229, 0.1528, 0.0692], ["Ca", "8b", 0.128, 0.3455, 0.6855], ["Si", "8b", 0.1161, 0.6263, 0.7942], ["Si", "8b", 0.1169, 0.124, 0.7997], ["P", "4a", 0.3644, 0.3644, 0], ["P", "4a", 0.8847, 0.8847, 0], ["P", "8b", 0.0671, 0.8687, 0.8481], ["P", "8b", 0.073, 0.3816, 0.8475], ["P", "8b", 0.1119, 0.6331, 0.492]]}}, "values": {"formation_energy_eV_per_atom": -0.809, "energy_above_hull_meV_per_atom": 14, "cohesive_energy_eV_per_atom": 4.19, "band_gap_eV": 1.28, "gap_is_direct": true, "least_direct_gap_eV": 1.28, "density_g_per_cm3": 2.55, "volume_Å3_per_atom": 21.16, "magnetic_order": "none", "dimensions_of_bonding": 3, "is_polar": false, "nearest_neighbours_Å": {"Si–P": 2.23, "Ca–P": 2.91}, "neighbours": {"Ca1 and Ca2": "7 P at 2.91 to 3.17 Å", "Si1 and Si2": "4 P at 2.23 to 2.27 Å [SiP₄ tetrahedron, angles 101 to 118°]", "P1, P2 and P5": "2 Si at 2.23 to 2.25 Å (102 to 107° apart) and 4 Ca at 2.93 to 3.17 Å", "P3 and P4": "2 Si at 2.25 to 2.27 Å (104 to 106° apart) and 3 Ca at 2.91 to 3.09 Å"}, "shortest_distances_of_other_pairs_Å": {"Ca–Si": 3.39, "Si–Si": 3.51, "Ca–Ca": 3.55}, "lowest_mixture_of_other_formulas": [{"formula": "Ca3Si2P4", "space_group": "P2_1/c", "share_of_atoms": 0.585, "formation_energy_eV_per_atom": -1.041, "structure_is_from": "the Materials Project"}, {"formula": "Ca3Si8P14", "space_group": "P2_1/c", "share_of_atoms": 0.375, "formation_energy_eV_per_atom": -0.489, "structure_is_from": "the Materials Project"}, {"formula": "CaP3", "space_group": "P-1", "share_of_atoms": 0.04, "formation_energy_eV_per_atom": -0.753, "structure_is_from": "the Materials Project"}], "energy_above_that_mixture_meV_per_atom": 14}, "notes_on_the_results": {"notes": ["Through its 7 P, Ca1 shares faces with 3 Ca, edges with 2 Ca and 3 Si, and corners with 4 Ca and 8 Si. Through its 7 P, Ca2 shares faces with 2 Ca, edges with 2 Ca and 5 Si, and corners with 8 Ca and 4 Si. Through its 4 P, each Si shares edges with 4 Ca, and corners with 6 Ca and 4 Si (Si–P–Si 102 to 107°).", "An estimate puts this formula's other structure higher. It rests on a stored DFT result in the DFT code's r²SCAN+rVV10, shifted by a fit to the scale of the DFT code's r²SCAN. Only the shift depends on a structure that a learned potential relaxed. The nearest is in space group I-42d, and is estimated to lie about 15 meV per atom higher.", "The relaxed crystal is itself among the listed phases, one from the Materials Project, and the Materials Project or the COD lists a sample in its space group.", "No moments survive from a start with parallel spins.", "The band gap is direct, at Γ."]}, "run_times": {"relaxation_and_ground_state": ["The learned potential PET-MAD, first guess at the structure, which DFT may not use (64 atoms): 10 s on 4 vCPUs (Intel Xeon).", "r²SCAN single point, 2 runs (64 atoms): 29 s (32 k-points) and 34 s (16 k-points, spin-polarised) on 16 vCPUs (AMD EPYC).", "r²SCAN relaxation (64 atoms, 16 k-points, 5 steps): 39 s on 16 vCPUs (AMD EPYC).", "r²SCAN single point with band energies, 2 runs (64 atoms, 16 k-points): 39 s (bands at 11 k-points) and 53 s (bands at 20 k-points) on 16 vCPUs (AMD EPYC).", "Together these used 52 vCPU-minutes."]}}